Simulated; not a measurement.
{"formula": "KI", "space_group": "Fm-3m", "property": "band gap under pressure", "method": {"name": "r²SCAN+rVV10, from cells of slightly less and more volume with the shape and atoms relaxed, at 0 K", "program": "dft", "known_error": "In our tests of r²SCAN on nine mostly stiff crystals without moments, the gap's dE/d ln V was on average 1.0 eV from the measured one and its dE/dP 7 meV per GPa, though a soft crystal's error per GPa can be many times that."}, "notes": ["The slopes leave out spin–orbit coupling, which can change them.", "The remaining notes are on the crystal's structure and ground state.", "The gap of a halide in r²SCAN+rVV10 is typically 25 to 35% too narrow, by our tests.", "With spin–orbit coupling a gap in r²SCAN+rVV10 is usually too narrow, so it needn't be nearer the real one than the gap without."], "caution": "The crystal's structure or ground state is in some doubt; see the notes after the results.", "values": {"gap_slope_with_pressure_meV_per_GPa": 193, "gap_slope_with_log_volume_eV": -2.71, "least_direct_gap_slope_with_log_volume_eV": -2.71, "hydrostatic_bulk_modulus_GPa": 14.0}, "measured": ["The measured bulk modulus is 12.2 GPa (quoted by Toher et al., arXiv:1611.05714, 2016).", "Crystals usually soften as they warm, so a modulus that is measured at room temperature tends to lie below the true one at 0 K.", "Measured: bulk modulus 12.15 GPa (rock salt, single crystal, 298 K, adiabatic, ultrasonic pulse).", "Measured: bulk modulus 11.9 GPa (single crystal, 298 K, from single-crystal elastic constants).", "Measured: bulk modulus 11.7 GPa (NaCl structure, 298 K, adiabatic).", "Measured: pressure slope of the gap 171 meV/GPa (NaCl structure, from shift of lowest exciton absorption peak, up to 3 kbar, UV absorption under pressure)."], "structure": {"cell": {"a": 7.005}, "sites": [["K", "4a", 0, 0, 0], ["I", "4b", 0.5, 0.5, 0.5]], "relaxed_in": "r²SCAN+rVV10", "starting_structure": "a measured one from the Crystallography Open Database"}, "ground_state": {"method": "r²SCAN+rVV10", "program": "dft", "energy_above_hull_meV_per_atom": 0, "band_gap_eV": 4.58, "band_gap_with_spin_orbit_eV": 4.26, "magnetic_order": "none"}, "notes_on_the_results": {"notes": ["With 2% less and more volume (steps of 0.02 in ln V), and the shape and atoms relaxed, the pressure changes by +0.29 and −0.27 GPa, which is a bulk modulus of 14.0 GPa.", "The r²SCAN+rVV10 gap changes by +55 meV when squeezed and by −53 meV when stretched, so dE/d ln V is −2.71 eV and dE/dP is 193.4 meV per GPa.", "The gap stays direct, so the least direct gap has nearly the same slope.", "The remaining notes are on the crystal's structure and ground state.", "Only estimates put some other structures of this formula higher, so one may still be lower. They rest partly on a stored DFT result in the DFT code's r²SCAN, shifted by a fit to the scale of the DFT code's r²SCAN+rVV10, and partly on structures that a learned potential relaxed, and DFT didn't."]}, "run_times": {"this_property": ["r²SCAN+rVV10 relaxation in a fixed cell, 3 runs (2 atoms, 432 k-points, 1 step): 6 s each on 4 vCPUs (AMD EPYC), summing to 18 s.", "r²SCAN+rVV10 single point with band energies, 3 runs (2 atoms, 5×5×5 k-mesh, bands at 20 k-points): 6 s each on 4 vCPUs (AMD EPYC), summing to 18 s.", "Together these used 2.4 vCPU-minutes."]}}